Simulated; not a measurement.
{"formula": "Cs2CuPu3O12", "space_group": "C2/m", "property": "relaxed structure and formation energy", "method": {"name": "r²SCAN", "program": "dft", "known_error": "On compounds of Pa to Cm in our tests, with or without rVV10, it missed over 50 measured formation enthalpies by 0.07 to 0.08 eV per atom and 147 volumes by 2.2% on average."}, "notes": ["A learned potential took the relaxation's first steps, and DFT finished it. No distortion of lower symmetry was looked for, except any that an order of spins or orbitals brings, so the crystal may be unstable against one.", "The values with spin–orbit coupling rest on a further run, with no atom moved and the spins started along c. All the others leave it out. With Pa to Cm we haven't tested the coupling's effect on the formation energy against measurement, and it can differ much between functionals and between programs.", "The hull is built from a list of measured and predicted phases of these elements, in the same method. Most of those were relaxed by a learned potential and then loosely by DFT, which in a few left the potential's cell as it was.", "In our tests the cohesive energies of 22 transition metals missed by 0.4 eV per atom on average, and a compound carries its elements' errors in proportion.", "In our tests the cohesive energies of Th to Cm missed by up to 1 eV per atom.", "The density takes Pu's mass number as 244.", "A label such as Pu1 counts that element's sites, in the structure's order.", "The formation energy is relative to bcc Cs, fcc Cu, distorted δ-Pu (not its usual form, antiferromagnetic in r²SCAN, unlike the real metal) and O₂ molecules.", "Our list of phases has no other structure of this formula, so none was compared.", "A partly filled 5f shell has several states in r²SCAN, and a calculation can end in one that is up to 0.1 eV per atom above the lowest, with another gap and another ranking of the magnetic orders. An order of the 5f electrons can distort a crystal far more here than it really does: in our tests it strained a cubic one by 3.5%.", "The moments on plutonium are the spins alone, without the orbital moment, which opposes the spin and is usually as large or larger. The real moments on plutonium, and their order, may be quite different, or they may vanish.", "Plutonium has no stable isotope, so this crystal is radioactive.", "Without a U, r²SCAN can turn an insulating oxide or halide with moments into a metal.", "r²SCAN can give a metal moments that are too large, or that the real one lacks, and can choose the wrong order."], "caution": "Some of these results are doubtful; see the notes after them.", "values": {"formation_energy_eV_per_atom": -2.243, "energy_above_hull_meV_per_atom": 54, "cohesive_energy_eV_per_atom": 4.97, "band_gap_eV": 0.0, "states_at_fermi_level_per_eV_per_atom": 0.1, "unenhanced_sommerfeld_coefficient_mJ_per_K2_per_mol_of_atoms": 0.23, "density_g_per_cm3": 6.76, "volume_Å3_per_atom": 17.12, "magnetic_order": "antiferromagnetic", "kind_of_order_is_decided_in_this_method": true, "net_moment_μB_per_formula_unit": 0.0, "formation_energy_with_spin_orbit_eV_per_atom": -2.335, "band_gap_with_spin_orbit_eV": 0.0, "states_at_fermi_level_with_spin_orbit_per_eV_per_atom": 0.1, "dimensions_of_bonding": 3, "is_polar": false, "nearest_neighbours_Å": {"Pu–O": 1.81, "Cu–O": 1.93, "Cs–O": 3.12}, "neighbours": {"Cs": "11 O at 3.12 to 3.68 Å [4 more O at 3.89 to 3.93 Å]", "Cu": "6 O (4 at 1.93 and 2 at 2.32 Å) [CuO₆ octahedron, uneven bonds, angles 87 to 93°]", "Pu1": "6 O (2 at 1.81 and 4 at 2.11 Å, the nearest two 180° apart) [PuO₆ octahedron, uneven bonds]", "Pu2": "6 O (2 at 1.88 and 4 at 2.10 Å) [PuO₆ octahedron, uneven bonds]", "O1": "1 Pu at 1.81 Å, 1 Cu at 2.32 Å and 1 Cs at 3.21 Å", "O2": "2 Pu at 2.10 Å (134° apart) and 2 Cs at 3.12 and 3.56 Å", "O3": "1 Pu at 1.88 Å, 1 Cu at 1.93 Å and 1 Cs at 3.44 Å", "O4": "2 Pu at 2.10 and 2.11 Å (139° apart) and 3 Cs (1 at 3.36, 1 at 3.66 and 1 at 3.68 Å)"}, "shortest_distances_of_other_pairs_Å": {"Cu–Pu": 3.62, "Pu–Pu": 3.86}, "lowest_mixture_of_other_formulas": [{"formula": "CsPuO4", "space_group": "P2_1/c", "share_of_atoms": 0.667, "formation_energy_eV_per_atom": -2.418, "structure_is_by_analogy": true}, {"formula": "PuO2", "space_group": "Fm-3m", "share_of_atoms": 0.167, "formation_energy_eV_per_atom": -3.581, "structure_is_from": "the Materials Project"}, {"formula": "Cu3O4", "space_group": "P2_1/c", "share_of_atoms": 0.13, "formation_energy_eV_per_atom": -0.668, "structure_is_by_analogy": true}, {"formula": "O2", "space_group": "C2/m", "share_of_atoms": 0.037, "formation_energy_eV_per_atom": -0.028, "structure_is_from": "the Materials Project"}], "energy_above_that_mixture_meV_per_atom": 54}, "structure": {"cell": {"a": 12.242, "b": 7.729, "c": 7.599, "beta": 121}, "sites": [["Cs", "4i", 0.3806, 0, 0.6344], ["Cu", "2a", 0, 0, 0], ["Pu", "2c", 0, 0, 0.5], ["Pu", "4e", 0.25, 0.25, 0], ["O", "4i", 0.0759, 0, 0.3494], ["O", "4i", 0.3268, 0, 0.0517], ["O", "8j", 0.1239, 0.1784, 0.0558], ["O", "8j", 0.1255, 0.1972, 0.6873]], "relaxed_in": "r²SCAN", "before_relaxation": {"source": "a calculated one from the Alexandria database", "space_group": "R-3m", "cell": {"a": 7.887, "c": 17.702}, "sites": [["Cs", "6c", 0, 0, 0.3758], ["Cu", "3a", 0, 0, 0], ["Pu", "9d", 0.5, 0, 0.5], ["O", "18h", 0.1275, 0.8725, 0.9351], ["O", "18h", 0.1288, 0.8712, 0.1904]]}}, "notes_on_the_results": {"notes": ["The states at the Fermi level are averaged over about 0.1 eV. Its bands overlap so little that this average may be what gives it most of them, so they and the Sommerfeld coefficient are only rough.", "The crystal's relaxation began in space group R-3m with 18 atoms in the primitive cell, and didn't keep that symmetry.", "Through its 6 O, Cu shares corners with 6 Pu. Through its 6 O, each Pu shares corners with 2 Cu and 4 Pu (Pu–O–Pu 134 to 139°). That count leaves out Cs.", "Against the structure on which the magnetic orders were first compared, the lowest one's relaxation strains the crystal by up to 3.8% and shifts atoms by up to 0.21 Å.", "Any gap is under 0.05 eV, as the valence and conduction bands touch or nearly do. They are at most 0.02 eV apart. r²SCAN puts the filled 5f levels of plutonium too high and the empty ones too low, which can close a gap.", "With spin–orbit coupling any gap is at most 0.03 eV."]}, "run_times": {"relaxation_and_ground_state": ["The learned potential PET-OMat, first guess at the structure, which DFT may not use (18 atoms): 8 s on 4 vCPUs (Intel Xeon).", "r²SCAN single point, 5 runs (18 atoms): from 30 s (108 k-points, light settings) to 2.8 min (108 k-points, spin-polarised, light settings) on 4 vCPUs (Intel Xeon), summing to 9.0 min.", "r²SCAN single point, 20 runs (spin-polarised): from 25 s (18 atoms, 108 k-points, light settings) to 5.7 min (36 atoms, 54 k-points, light settings) on 16 vCPUs, summing to 36 min.", "r²SCAN relaxation, 4 runs (spin-polarised): from 1.7 min (18 atoms, 5×5×5 k-mesh, 8 steps) to 21 min (36 atoms, 75 k-points, 12 steps) on 16 vCPUs, summing to 42 min.", "r²SCAN single point with band energies, 2 runs (36 atoms, 200 k-points, spin-polarised): 5.6 min (bands at 21 k-points) and 23 min (bands at 151 k-points) on 16 vCPUs.", "r²SCAN single point with density of states (36 atoms, 32 k-points, 256-point k-mesh for the density of states, spin-polarised): 3.7 min on 16 vCPUs (Intel Xeon).", "r²SCAN+SOC single point with density of states (36 atoms, 32 k-points, 256-point k-mesh for the density of states): 25 min on 16 vCPUs (AMD EPYC).", "r²SCAN+SOC single point with band energies (36 atoms, 32 k-points, bands at 11 k-points): 14 min on 16 vCPUs (AMD EPYC).", "Together these used 40 vCPU-hours."]}}